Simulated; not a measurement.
{"step": "BF* → B* + F*", "face": "Ir(211)", "about": "Part of a network of reactions for the thermal atomic layer deposition of Ir on itself. The slab was cut from the crystal at rev-vdW-DF2's lattice (a = 3.859 Å), and is 8.5 Å thick, with its lowest 50% of atoms held. It has (111) terraces three atoms wide, between (100) steps. In rev-vdW-DF2's tests of this slab with Cl, CO and an adatom, a finer k-mesh than the energies' moved an energy of adsorption by up to 0.008 eV (0.4%), a wider cell (where the site was the same) by 0.009 eV (0.5%), and more held layers by 0.02 eV (1.2%), where the percentages are of those energies' mean size.", "method": "Plane-wave PAW DFT in our DFT code. rev-vdW-DF2 made the structures and vibrations, from starts that learned potentials proposed, and r²SCAN+rVV10, optB88-vdW and RPBE are single points on those structures. optB88-vdW is close kin to rev-vdW-DF2, so their agreement shows little, and RPBE has no dispersion, so it binds large fragments too weakly. A star marks what is adsorbed. Each fragment is alone in its cell on a clean face, where a film that grows is crowded and rough. Energies are electronic, with no zero-point energy unless they say so. The slab is Ir72, with its lowest 36 atoms held, in a cell of 1.09 nm² by 25 Å, with a dipole correction. Its k-mesh is 2×2 shifted for structures and 3×3 shifted for energies, which are extrapolated from a Gaussian smearing of 0.2 eV. Each energy had a search for lower electronic states. rev-vdW-DF2's also tested for a magnet, and the other methods have spin only where it found one. Wavenumbers are with the slab held still, so by the reduced mass the stretch of a bond to one of its atoms is too low, by up to about half where that atom is much the lighter. Reactants and products are each at their lowest found, and apart, from runs that aren't among those timed here. Atoms count as bonded within 1.22 times the sum of their covalent radii plus 0.1 Å, and hollows of different stacking aren't told apart.", "search": "The learned potential PET-MAD began 18 scans and 40 guesses with the bonds half made, and refined the lowest, which it also tried at 24 other places. Another learned potential climbed from 32 copies of the lowest tops. DFT tried 2 of the lowest paths, and a lower one may exist. Moves between sites and conformers are taken to be faster than the step. One calculator jumped between all these structures, which is the likely cause of any warning on its trajectory's energy.", "known_errors": ["Against 15 barriers of small molecules on Ru, Rh, Ir and NiAl, derived from measurements (three are those of functionals that match molecular beams, one of them RPBE), the mean absolute error was 0.41 eV (46% of the mean size) in rev-vdW-DF2, 0.50 (55%) in r²SCAN+rVV10, 0.35 (39%) in optB88-vdW and 0.16 (18%) in RPBE. On average rev-vdW-DF2 put the 7 from the gas 0.56 eV (77%) too low, the 5 splittings on the surface 0.29 eV (31%) too low and the 3 recombinations 0.28 eV (22%) too high. In rev-vdW-DF2, 29 differences between them of over 0.2 eV (0.87 on average) were 58% off, and 86% had the right sign. So rev-vdW-DF2 missed our pass mark (0.2 eV and 25%, with differences under 50% off and 85% right in sign). RPBE met it. Trends between faces are barely tested. No measured case had a halogen, a precursor or a large ligand, or was on Mo or a silicide.", "A random 162 steps were searched again on PET-MAD alone, about three times as hard and from another seed. In rev-vdW-DF2 its top was over 0.1 eV lower (about 14% of a typical barrier) in 24, and that much higher in 11. Only 10 of the lower ones were converged saddles that lead to the products, and those were at most 0.5 eV lower.", "As a test of the program alone, VASP made r²SCAN+rVV10 single points on the same structures for 1099 steps of smaller fragments without spin. Its barriers differed from our DFT code's by a mean 0.004 eV (0.6% of their mean size), and by at most 0.03."], "outcome": "The top is a saddle that was converged on DFT's forces, with a negative curvature along its mode. DFT relaxations from its two sides gave the structures before and after it. Those could stop at 0.05 eV/Å, so either may be a shelf and no true minimum.", "top_above_the_reactants_eV": {"rev-vdW-DF2": 1.66, "r²SCAN+rVV10": 1.65, "optB88-vdW": 1.68, "RPBE": 1.72, "range": "0.07 eV, 4% of their mean size (0.03 eV without RPBE)"}, "reaction_energy_eV": {"rev-vdW-DF2": 0.95, "r²SCAN+rVV10": 0.82, "optB88-vdW": 0.99, "RPBE": 0.98, "range": "0.17 eV, 18% of their mean size (0.17 eV without RPBE)", "signs": "agree"}, "rates": {"about": "By transition-state theory, at kT/h over the highest in free energy of the top and the two sides, with no tunnelling, diffusion or count of equivalent paths. Where two fragments meet, a constant is per site, and is to be multiplied by both coverages. The adsorbate's atoms vibrate harmonically on a rigid slab, with imaginary modes and those under 50 cm⁻¹ raised to that, which understates the entropy of what is loosely bound.", "°C": [200, 300, 400], "forward": {"rev-vdW-DF2_zero_point_change_to_the_top_eV": -0.03, "rev-vdW-DF2_prefactor_over_the_top_at_300_°C_per_s": "3.5e+12", "log10_rate_constant_per_s": {"rev-vdW-DF2": [-4.8, -1.8, 0.4], "r²SCAN+rVV10": [-4.7, -1.7, 0.4], "optB88-vdW": [-5.0, -2.0, 0.2], "RPBE": [-5.5, -2.3, -0.1], "range": [0.8, 0.6, 0.5], "range_without_RPBE": [0.3, 0.3, 0.2]}}, "backward": {"rev-vdW-DF2_zero_point_change_to_the_top_eV": -0.01, "rev-vdW-DF2_prefactor_over_the_top_at_300_°C_per_s": "3.9e+12", "log10_rate_constant_per_s": {"rev-vdW-DF2": [5.2, 6.5, 7.4], "r²SCAN+rVV10": [3.9, 5.5, 6.5], "optB88-vdW": [5.4, 6.6, 7.5], "RPBE": [4.9, 6.2, 7.2], "range": [1.5, 1.1, 1.0], "range_without_RPBE": [1.5, 1.1, 1.0]}}}, "in_rev-vdW-DF2": {"apart": {"BF*": "B to 4 Ir", "B*": "B to 4 Ir", "F*": "F to 2 Ir"}, "along_the_path": {"before": {"eV_against_the_top_on_the_structures_mesh": -1.67, "parting_B1–F2_Å": 1.34, "bonded": "B to 4 Ir"}, "top": {"eV_against_the_top_on_the_structures_mesh": 0.0, "parting_B1–F2_Å": 2.38, "bonded": "B to 4 Ir; F to 1 Ir"}, "after": {"eV_against_the_top_on_the_structures_mesh": -0.01, "parting_B1–F2_Å": 2.76, "bonded": "B to 4 Ir; F to 1 Ir"}}, "at_the_top": {"bonds_to_the_slab_Å": {"B1–Ir(s)": [2.12, 2.12, 2.12, 2.12], "F2–Ir(s)": [2.03]}, "bader_charge_e": -0.27, "bader_charges_e": {"B1": 0.33, "F2": -0.6}, "work_function_eV": {"clean": 5.53, "with_it": 5.82}, "d_band_centre_of_the_bonded_atoms_when_clean_eV": -2.1, "largest_move_of_a_slab_atom_Å": 0.09, "wavenumbers_cm-1": "99i 133 360 445 497 513", "structure_Å": "B1 0.00 0.00 0.08; F2 1.33 1.63 1.20; Ir(s) 1.54 -0.32 -1.34; Ir(s) -0.62 1.44 -1.34; Ir(s) -2.09 -0.37 0.03; Ir(s) 0.06 -2.12 0.03; Ir(s) 1.87 2.29 -0.65"}}, "run_times": ["a search for a fragment's poses with the learned potential PET-MAD (74 atoms): 150 s on 16 vCPUs (AMD EPYC).", "a search for a step's saddles with the learned potential PET-MAD (74 atoms): 666 s on 16 vCPUs (AMD EPYC).", "rev-vdW-DF2 search for a saddle and its ends in our DFT code, with the learned potential PET-MAD choosing the steps (74 atoms): 1,602 s on 16 vCPUs (Intel Xeon).", "rev-vdW-DF2 relaxation of a slab in our DFT code (72 atoms): 37 s on 16 vCPUs (AMD EPYC).", "rev-vdW-DF2 single point on a slab in our DFT code, with a search for lower electronic states, 3 runs (72 to 74 atoms): 23 to 486 s each on 16 vCPUs (AMD EPYC, Intel Xeon).", "r²SCAN+rVV10 single point on a slab in our DFT code, with a search for lower electronic states, 2 runs (72 to 74 atoms): 120 to 575 s each on 16 vCPUs (AMD EPYC, Intel Xeon).", "optB88-vdW single point on a slab in our DFT code, with a search for lower electronic states, 2 runs (72 to 74 atoms): 48 to 185 s each on 16 vCPUs (AMD EPYC, Intel Xeon).", "RPBE single point on a slab in our DFT code, with a search for lower electronic states, 2 runs (72 to 74 atoms): 37 to 40 s each on 16 vCPUs (AMD EPYC).", "searches for saddles and their ends with a learned potential, and not DFT (74 atoms): 15 s on one shared H100.", "rev-vdW-DF2 force constants of an adsorbate by finite differences in our DFT code (74 atoms): 207 s on 16 vCPUs (AMD EPYC)."]}